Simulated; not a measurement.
{"formula": "Nb6AuIn", "space_group": "Pm-3", "property": "Mössbauer parameters", "of": {"nucleus": "197Au"}, "method": {"name": "r²SCAN", "program": "dft", "known_error": "In our tests on ten salts, and no alloy, its splittings missed the measured ones by 0.4 mm/s on average, and by as much where they were small."}, "notes": ["The parameters are for atoms at rest. They are calculated with harder PAW data than usual. Velocities are for the γ ray of 77.3 keV.", "The line was fitted to shifts from −1.47 to +2.45 mm/s, so one outside that range may be further off.", "The values leave out spin–orbit coupling."], "structure": {"cell": {"a": 5.259}, "sites": [["Nb", "6f", 0.2437, 0, 0.5], ["Au", "1a", 0, 0, 0], ["In", "1b", 0.5, 0.5, 0.5]], "relaxed_in": "r²SCAN", "starting_structure": "a calculated one, made by putting other elements into a structure from the Materials Project or the Crystallography Open Database and relaxing it with the learned potential PET-OMat"}, "values": {"sites": {"Au": {"isomer_shift_mm_per_s": null, "quadrupole_splitting_mm_per_s": 0}}}, "ground_state": {"method": "r²SCAN", "program": "dft", "energy_above_hull_meV_per_atom": 34, "magnetic_order": "none"}, "notes_on_the_results": {"notes": ["At Au the isomer shift comes out as +5.05 mm/s.", "By Löwdin's projections, Au's d orbitals hold 9.38 electrons. These counts move charge from anions to cations, so they compare only between sites with like neighbours, and to about 0.03 electron.", "The isomer shift is against a source in Pt, from the density at the nucleus by a straight line that is fitted to the measured shifts of 12 sites. It misses those by nearly a fifth of their range, so the shift isn't given as a value."]}, "run_times": {"this_property": ["r²SCAN single point with electric field gradients (8 atoms, 2,662 k-points, 800 eV cutoff): 25 s on 16 vCPUs (AMD EPYC).", "r²SCAN single point with electric field gradients (8 atoms, 1,372 k-points, 800 eV cutoff): 38 s on 4 vCPUs (AMD EPYC).", "r²SCAN single point (8 atoms, 686 k-points): 14 s on 4 vCPUs (AMD EPYC).", "Together these used 10 vCPU-minutes."]}}